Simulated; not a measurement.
{"formula": "W2MoSe2S4", "space_group": "P-6m2", "property": "point defect", "of": {"defect": "interstitial H"}, "method": {"name": "r²SCAN+rVV10 supercell at one k-point, searched from several starting structures in PBEsol, corrected for its size, and set against HSE06's band edges", "program": "VASP 6.6.1, with our DFT code for the band edges and the permittivity, and pydefect 0.10.1 for the correction", "known_error": "Hydrogen's levels were 0.07 eV from measured ones on average in eight semiconductors; formation energies were 0.5 eV off for Schottky and Frenkel pairs, nearly all in halides, and a like calculation of neutral oxygen vacancies was 0.8 eV off."}, "notes": ["Charges from +1 to −1 were calculated, in a supercell of 81 atoms whose images lie 9.6 Å apart. There, at one mean-value k-point, away from Γ, VASP relaxed 15 defect structures with PBEsol, and then, with r²SCAN+rVV10, the best at each charge that the defect held. A relaxation stops, often at its first step in the second functional, once it is predicted to gain under 4 meV more in the first or 8 meV in the second, and that gain is counted. One that runs out of steps may have up to 50 meV left. The size correction (after Kumagai and Oba) uses a static permittivity of 5.1 to 14.0 by axis.", "H₂ is taken as no richer than at 1000 K and 1 bar, and all else is at 0 K. Steam and hydrogen's other gaseous compounds are counted only as solids at 0 K, so in a crystal that hydrogen reduces easily the true formation energy is higher.", "Only its likeliest places were calculated, so a lower one may have been missed. Only the nearest neighbours are listed, so longer bonds may be left out.", "The remaining notes are on the crystal's structure and ground state.", "The gap in r²SCAN+rVV10 is typically 20 to 30% too narrow, by our tests."], "values": {"host_band_gap_eV": 1.48, "stable_charges": [1, 0], "transition_levels": [{"charges": "+1/0", "above_valence_band_eV": 1.42, "below_conduction_band_eV": 0.06, "kind": "shallow donor"}], "formation_energy_with_fermi_level_at_valence_band_top_eV": {"+1": 0.72, "0": 2.13, "-1": 3.63}, "formation_energy_with_fermi_level_in_mid_gap_eV": 1.46, "growth_for_these_energies": {"favours_the_defect": "most", "chemical_potentials_from_elements_at_0_K_eV": {"H": -0.71}, "in_equilibrium_with": ["H₂ gas at 1000 K and 1 bar"]}}, "structure": {"cell": {"a": 3.21, "c": 19.655}, "sites": [["W", "2g", 0, 0, 0.327], ["Mo", "1c", "1/3", "2/3", 0], ["Se", "2g", 0, 0, 0.086], ["S", "2h", "1/3", "2/3", 0.2481], ["S", "2h", "1/3", "2/3", 0.4058]], "relaxed_in": "r²SCAN+rVV10", "starting_structure": "a calculated one from the Alexandria database"}, "ground_state": {"method": "r²SCAN+rVV10", "program": "our DFT code", "energy_above_hull_meV_per_atom": 20, "magnetic_order": "none"}, "notes_on_the_results": {"notes": ["Aligned by the mean electrostatic potential, HSE06's valence-band top lies 0.23 eV below r²SCAN+rVV10's, and its conduction-band bottom 0.12 eV above r²SCAN+rVV10's, whose gap is 1.13 eV with the supercell's settings. These values leave out spin–orbit coupling, which narrows the ground state's gap by 0.05 eV. Unless it is said below, a deep level stays put while those edges move, so its depth changes by that edge's shift.", "The level (+1/0) is shallow: no deeper state of its electron was found by a search that began in PBEsol, and a hydrogen-like model with a calculated band mass of 0.45 free-electron masses binds it by roughly 0.062 eV. No negative state was found to be stable in the gap (though −1 misses by only 0.02 eV).", "At a charge of +1, it has 3 Mo at 1.87 Å.", "At a charge of −1 it or the atoms near it can rearrange, but the best such structure that was found misses being stable by 0.02 eV where it comes nearest: it has 1 S at 1.46 Å."]}, "run_times": {"this_property": ["Our DFT code, r²SCAN single point, 2 runs (9 atoms): 16 s (98 k-points) and 18 s (288 k-points) on 4 vCPUs (AMD EPYC).", "Our DFT code, r²SCAN single point with band energies, 3 runs (9 atoms, 98 k-points): from 13 s (bands at 28 k-points) to 22 s (bands at 67 k-points) on 4 vCPUs (AMD EPYC), summing to 48 s.", "Our DFT code, HSE06 single point with band energies (9 atoms, 162 k-points, bands at 1 k-point): 62 s on 16 vCPUs (Intel Xeon).", "Our DFT code, r²SCAN single point with band energies (9 atoms, 162 k-points, bands at 4 k-points): 8 s on 4 vCPUs (Intel Xeon).", "Our DFT code, r²SCAN DFPT Γ-point phonons, permittivity and Born charges with their ground state (9 atoms, 200 k-points, further k-points of its own for the field's response): 52 s on 16 vCPUs (Intel Xeon).", "pydefect, finite-size charge corrections, 15 runs: 2 to 4 s each on 4 vCPUs, summing to 46 s.", "Its runs, timed or not, include those on the perfect crystal, and any on an element, but not those behind its hull of competing phases."]}}